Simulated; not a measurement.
{"film": "amorphous In–Ga–Zn oxide (In:Ga:Zn = 3:2:1)", "defect": "one added H", "series": "Added H atoms in amorphous In–Ga–Zn oxide (In:Ga:Zn = 3:2:1), from site to site", "method": "Plane-wave PAW DFT in our DFT code, at the one k-point (¼, ¼, ¼) and at the film's own fixed lattice. r²SCAN found the structures, with the middle of a smooth cutoff at 330 eV in the searches and then at 540 eV. HSE06, DD-PBE0 and HISS are single points at those structures, at 510 eV. DD-PBE0 has 1/ε∞ = 0.267 of exact exchange, by the film's calculated ε∞, and HISS is a double range-separated hybrid. An even number of electrons was relaxed without spin, and then tested for a lower magnetic state in r²SCAN, but in the hybrids only at saddles with a narrow gap. \"HSE06, relaxed\" is no single point, but has each structure converged again in HSE06. At each charge DFT relaxed starting structures about the site, and for a full shell that stayed there a learned potential proposed more. The lowest form at the site was taken, which needn't be the lowest in the cell. Where hops were searched, it then settled, step by step, into any lower minimum that it reaches with its electrons kept, either over less than 0.2 eV or, if that minimum is no hop away, by a way no higher than its lowest hop. Values are for the settled form unless they say otherwise. H was searched throughout one sphere, of radius 3.5 Å about an O, so its forms lie at different places. At +1 it's a hydroxyl. At −1 it was searched as H⁻ on metal, and separately as a hydroxyl beside two electrons that metals trap within 4.2 Å of the H, and a level takes the lower of those in each method unless it says otherwise. That second search mostly began by drawing two metals together as the O between them made way. It had no learned potential, hops or settling, so how fast its form arises is unknown, and charge 0 wasn't started from it. A hop moves an O or H by over 1.5 Å to another site, or changes what an H is bonded to. It keeps any trapped electrons at every minimum and saddle on its way, and in r²SCAN has a barrier back of at least 0.15 eV. Its barrier is r²SCAN's highest saddle over the start, with no zero-point energy or correction for images. Where it has several, those within 0.1 eV of that one were tested too, and some lower ones, as where its prefactor is large. Its rate adds the waiting time over any of them that lengthens the wait by a quarter or more in some method. An untested one may still be the slowest. A rate is along that one way, and counts no time in any minimum but the start. A hop's end may fall further. A single hop may be undone, so these aren't the activation energies of diffusion. Climbing-image nudged elastic bands (NEBs) ran towards the likeliest neighbouring minima. A saddle was sought at each hump, and any that converged was relaxed down both sides, until saddles, or NEBs with no hump, joined the two ends, or a few rounds had run. The lowest hops found are given, with each sort of end in turn. Rates are from harmonic transition-state theory with quantum modes and no thermal expansion, times Skodje and Truhlar's tunnelling factor for a parabolic barrier. A prefactor is one saddle's rate divided by exp(−barrier/kT), so it includes the zero-point energy, which the barrier leaves out. Every method's rate has r²SCAN's prefactor, in which any other mode within 15 cm⁻¹ of zero counts as 15. The modes are the whole cell's, at the lower cutoff. Structures and charges are r²SCAN's. In, Ga and Zn count as bonded to O within 2.65, 2.35 and 2.5 Å, and to H within 2.45, 2.2 and 2.25. A bond to O is broken or made if it passes that by 0.15 Å on both sides. Coordinates are in Å from the O, the vacant site, the H or the middle of two H.", "film's_making": "The film is modelled by 8 cubic, periodic and stoichiometric cells of 174 atoms, with no surface and no hydrogen of their own. A learned potential cooled each from a melt, at 10 K/ps from 1,900 to 700 K, at no pressure. r²SCAN relaxed the cells to zero pressure, though a cube keeps a shear stress of about 1 GPa, and aged them: it put a vacancy (neutral, and +2) or a proton at each O, or a hydride beside each metal atom, relaxed, undid that and relaxed again, and kept any form that was over 0.04 eV lower with no O–O or metal–metal bond. A wider search can still find lower ones. A sputtered or ALD film isn't made so, and its structure may differ.", "known_errors": "At 34 sites r²SCAN's search was repeated with twice the effort and another seed. Of their 50 lowest barriers, 37 stayed within 0.05 eV. The rest moved by a median of 24%, and three several-fold, mostly as the defect began in another form. At the full cutoff and with opposite finite differences, 12 hops' r²SCAN prefactors moved by 0.08 of a decade (root mean square; 20%), but the harmonic approximation itself wasn't tested. Converged again in cells eight times as large, in r²SCAN at the lower cutoff, 61 barriers moved by 0.10 eV (root mean square; 12% of their mean), and most where the defect rearranges the film widely. Nine more had saddles whose filled level lay over r²SCAN's conduction edge or within 0.3 eV of it, and at least four of those ionised. Even with their electrons kept at the defect, the nine fell by 25% on average (17% in HSE06 at those structures), and two by over 75%. At the same structures, 31 r²SCAN barriers differed in VASP by 0.05 eV (root mean square; 6%). Against the RPA at the same structures, 36 barriers of defects with H were on average 12% lower in r²SCAN, and 7 to 8% in HSE06 and DD-PBE0, while HISS's scattered by 12%. For 24 of bare vacancies, the root mean square difference was 5% in HSE06 and DD-PBE0, 10% in r²SCAN and 14% in HISS. ", "lab_check": "We found no measurement of single hops in a film, or of H⁻'s, so only H⁺'s long-range diffusion was tested. For H⁺ in crystalline In₂O₃, HSE06's diffusivity at 450 °C was 6 times the measured one, within our bar of 30 times, but its activation energy was 44% (0.21 eV) too high, which misses our bar of 25%. In amorphous InGaZnO₄, HSE06's diffusivity (a geometric mean of eight cells) was off from four measured ones by a factor of 12 (from the logarithms' root mean square), within the bar of 30, being about 12 times too low at 100 °C and 19 times too high at 400. Its activation energy was 54% (0.44 eV) over the slope through those four, which misses the bar of 25%, and the other methods' were 46 to 68% over. The search was widened after the first comparison, in which HSE06 had a factor of 14 and 61%. The four are from one study, by way of a later paper's figure, of films rich in H whose ratio we took to be 1:1:1, and don't lie on one line: deuterium's slope up to 200 °C is 0.89 eV, and H's from 300 °C is 1.29. In crystalline ZnO, where we set no bar as measured slopes disagree, HSE06's diffusivity at 300 °C was about 85 times two measured ones, which traps may lower. Models of films' anneals and transistors' drift that were built on like calculations have missed their tests against measurements.", "cell": {"atoms": "In36 Ga24 Zn12 O102", "side_Å": 12.99, "film's_density_g/cm³": 6.15}, "site": "cell 3, site 129, an O that was chosen at random, apart from its cell's others", "charges": [{"charge": "+1", "start": {"hydrogen_is": "a hydroxyl", "hydrogen": [{"nearest_O_Å": 0.992, "next_O_Å": 1.65, "between_those_O_Å": 2.64, "nearest_O's_metals": "Zn at 2.01 Å (4 O), Ga at 2.03 Å (5 O), Zn at 2.12 Å (4 O)", "Bader_charge_e": 0.59}]}, "search": "19 relaxations at neighbouring places, 39 NEBs and 53 saddles", "hops": [{"hop": "the proton moves to another O", "saddles_on_the_way": 1, "H_moves_Å": [2.2], "film's_change": {"furthest_move": "O by 0.65 Å", "move_over_0.5_Å": "1 O and 1 Zn", "bonds_broken": "1 Zn–O", "bonds_made": "2 Zn–O"}, "saddle": {"its_unstable_mode_moves_most": "H", "hydrogen": [{"nearest_O_Å": 0.975, "next_O_Å": 2.08, "between_those_O_Å": 2.86, "nearest_O's_metals": "In at 2.15 Å (6 O), In at 2.17 Å (6 O), Zn at 2.36 Å (6 O)", "Bader_charge_e": 0.57}], "atoms_within_3.5_Å_of_the_moving_H_xyz": "H 0.00 0.00 0.00; O -0.05 0.55 -0.81; O -1.38 -1.00 1.20; O 1.79 -0.36 1.18; Zn 1.44 -1.79 -0.30; In 0.14 0.92 2.19; In -1.01 -0.91 -2.09; In -1.48 2.10 -0.45; O -1.87 1.57 1.66; O -0.50 -2.68 -1.16; O -2.85 0.38 -0.77; O 1.80 -1.19 -2.05; Zn 1.66 0.89 -2.40; Zn -1.25 -2.88 0.62; O 0.87 -2.90 1.13; Ga -3.05 0.03 1.12; O 2.76 1.71 -1.01; O 1.60 2.41 1.94", "imaginary_wavenumber_cm⁻¹": 385}, "end": {"hydrogen_is": "a hydroxyl", "hydrogen": [{"nearest_O_Å": 0.984, "next_O_Å": 1.79, "between_those_O_Å": 2.77, "nearest_O's_metals": "In at 2.16 Å (6 O), In at 2.20 Å (6 O), Zn at 2.25 Å (6 O)", "Bader_charge_e": 0.6}]}, "end_over_the_start_eV": {"r²SCAN": 0.47, "HSE06": 0.62, "DD-PBE0": 0.63, "HISS": 0.8, "HSE06, relaxed": 0.59}, "barrier_eV": {"r²SCAN": 0.67, "HSE06": 0.79, "DD-PBE0": 0.8, "HISS": 0.96}, "barrier's_range_across_methods": {"eV": 0.29, "percent_of_their_mean": 36}, "zero-point_change_eV": -0.06, "rates": {"100 °C": {"prefactor_THz": 100.0, "log10_of_the_rate_per_second": {"r²SCAN": 5.0, "HSE06": 3.4, "DD-PBE0": 3.1, "HISS": 1.1}, "range_in_decades": 3.9, "H's_rate_over_D's": 1.3}, "250 °C": {"prefactor_THz": 85.0, "log10_of_the_rate_per_second": {"r²SCAN": 7.5, "HSE06": 6.3, "DD-PBE0": 6.2, "HISS": 4.7}, "range_in_decades": 2.8, "H's_rate_over_D's": 1.3}, "400 °C": {"prefactor_THz": 80.0, "log10_of_the_rate_per_second": {"r²SCAN": 8.9, "HSE06": 8.0, "DD-PBE0": 7.9, "HISS": 6.7}, "range_in_decades": 2.2, "H's_rate_over_D's": 1.2}}, "notes": ["At the saddle, relaxing in HSE06 led to another structure, with a move of 0.5 Å, so that has no value."]}, {"hop": "the proton moves to another O", "saddles_on_the_way": 1, "H_moves_Å": [3.51], "film's_change": {"furthest_move": "O by 0.61 Å", "move_over_0.5_Å": "1 O", "bonds_broken": "1 Zn–O", "bonds_made": "2 In–O and 3 Zn–O"}, "saddle": {"its_unstable_mode_moves_most": "H", "hydrogen": [{"nearest_O_Å": 1.165, "next_O_Å": 1.26, "between_those_O_Å": 2.42, "nearest_O's_metals": "In at 2.14 Å (6 O), In at 2.15 Å (6 O), In at 2.29 Å (5 O)", "Bader_charge_e": 0.6}], "atoms_within_3.5_Å_of_the_moving_H_xyz": "H 0.00 0.00 0.00; O 0.76 0.38 0.79; O -0.87 -0.26 -0.88; Zn -1.76 -0.56 0.94; In 1.00 1.91 -0.70; In 2.51 -0.78 0.35; Zn -0.58 -2.00 -1.79; O 1.54 -1.84 -1.39; O -1.17 2.42 -0.85; Ga -2.39 0.94 -1.32; O -1.01 -2.32 1.45; O -1.75 1.38 2.06; O 2.73 0.62 -1.27; In 0.28 1.49 2.73; Zn 1.92 -0.50 -2.74; O -3.36 -0.33 -0.24; O 0.68 1.39 -3.02; O 0.43 3.10 1.37", "imaginary_wavenumber_cm⁻¹": 670}, "end": {"hydrogen_is": "a hydroxyl", "hydrogen": [{"nearest_O_Å": 0.979, "next_O_Å": 2.08, "between_those_O_Å": 3.03, "nearest_O's_metals": "In at 2.22 Å (6 O), In at 2.26 Å (6 O), In at 2.30 Å (7 O)", "Bader_charge_e": 0.58}]}, "end_over_the_start_eV": {"r²SCAN": 0.55, "HSE06": 0.71, "DD-PBE0": 0.73, "HISS": 0.93, "HSE06, relaxed": 0.69}, "barrier_eV": {"r²SCAN": 0.75, "HSE06": 0.83, "DD-PBE0": 0.86, "HISS": 1.03, "HSE06, relaxed": 0.83}, "barrier's_range_across_methods": {"eV": 0.28, "percent_of_their_mean": 32}, "zero-point_change_eV": -0.16, "rates": {"100 °C": {"prefactor_THz": 2300.0, "log10_of_the_rate_per_second": {"r²SCAN": 5.2, "HSE06": 4.1, "DD-PBE0": 3.8, "HISS": 1.4, "HSE06, relaxed": 4.1}, "range_in_decades": 3.8, "H's_rate_over_D's": 3.4}, "250 °C": {"prefactor_THz": 670.0, "log10_of_the_rate_per_second": {"r²SCAN": 7.6, "HSE06": 6.8, "DD-PBE0": 6.6, "HISS": 4.9, "HSE06, relaxed": 6.8}, "range_in_decades": 2.7, "H's_rate_over_D's": 2.5}, "400 °C": {"prefactor_THz": 370.0, "log10_of_the_rate_per_second": {"r²SCAN": 8.9, "HSE06": 8.3, "DD-PBE0": 8.1, "HISS": 6.8, "HSE06, relaxed": 8.3}, "range_in_decades": 2.1, "H's_rate_over_D's": 2.1}}}, {"hop": "the proton moves to another O", "saddles_on_the_way": 2, "H_moves_Å": [3.09], "film's_change": {"furthest_move": "Zn by 0.57 Å", "move_over_0.5_Å": "1 Zn and 1 O", "bonds_broken": "1 In–O and 1 Zn–O", "bonds_made": "2 In–O and 1 Zn–O"}, "saddle": {"its_unstable_mode_moves_most": "H", "hydrogen": [{"nearest_O_Å": 1.197, "next_O_Å": 1.22, "between_those_O_Å": 2.3, "nearest_O's_metals": "Ga at 1.98 Å (5 O), In at 2.14 Å (6 O), In at 2.24 Å (5 O)", "Bader_charge_e": 0.6}], "atoms_within_3.5_Å_of_the_moving_H_xyz": "H 0.00 0.00 0.00; O -1.14 0.34 0.15; O 1.10 0.36 -0.40; Ga -0.23 1.78 -0.86; Zn 1.35 0.44 1.60; Zn 1.66 -1.31 -1.31; O -0.01 -2.27 -1.10; In -1.88 -1.37 -1.10; O 1.34 -1.49 1.96; In -2.40 -0.18 1.79; O -2.20 -2.09 0.97; O -0.78 -0.15 3.17; O 1.04 3.14 -0.31; O -2.54 0.32 -2.17; O 0.05 2.01 -2.74; O -1.88 2.78 -0.79; O 0.64 2.14 2.63", "imaginary_wavenumber_cm⁻¹": 932}, "end": {"hydrogen_is": "a hydroxyl", "hydrogen": [{"nearest_O_Å": 0.976, "next_O_Å": 2.18, "between_those_O_Å": 2.89, "nearest_O's_metals": "Ga at 1.99 Å (5 O), In at 2.22 Å (6 O), In at 2.44 Å (5 O)", "Bader_charge_e": 0.58}]}, "end_over_the_start_eV": {"r²SCAN": 0.44, "HSE06": 0.54, "DD-PBE0": 0.55, "HISS": 0.68, "HSE06, relaxed": 0.54}, "barrier_eV": {"r²SCAN": 0.85, "HSE06": 0.89, "DD-PBE0": 0.91, "HISS": 1.02, "HSE06, relaxed": 0.89}, "barrier's_range_across_methods": {"eV": 0.17, "percent_of_their_mean": 19}, "zero-point_change_eV": -0.14, "other_saddles_that_slow_it": [{"over_r²SCAN's_highest_eV": {"r²SCAN": -0.14, "HSE06": -0.11, "DD-PBE0": -0.12, "HISS": -0.16}, "imaginary_wavenumber_cm⁻¹": 82, "zero-point_change_eV": -0.04, "prefactor_THz": {"100 °C": 39.0, "250 °C": 37.0, "400 °C": 37.0}}], "rates": {"100 °C": {"prefactor_THz": 1200.0, "log10_of_the_rate_per_second": {"r²SCAN": 3.4, "HSE06": 2.8, "DD-PBE0": 2.6, "HISS": 1.2, "HSE06, relaxed": 2.8}, "range_in_decades": 2.2, "H's_rate_over_D's": 3.1}, "250 °C": {"prefactor_THz": 350.0, "log10_of_the_rate_per_second": {"r²SCAN": 6.2, "HSE06": 5.7, "DD-PBE0": 5.6, "HISS": 4.6, "HSE06, relaxed": 5.8}, "range_in_decades": 1.6, "H's_rate_over_D's": 2.2}, "400 °C": {"prefactor_THz": 190.0, "log10_of_the_rate_per_second": {"r²SCAN": 7.7, "HSE06": 7.4, "DD-PBE0": 7.3, "HISS": 6.5, "HSE06, relaxed": 7.4}, "range_in_decades": 1.2, "H's_rate_over_D's": 1.8}}, "notes": ["Its rates, and H's over D's (in r²SCAN), count the other saddle given too, while the barrier and the prefactor beside them are those of r²SCAN's highest alone. A height over it is from single points at both saddles, as the search left them, with spin tested only at a narrow gap. Relaxed HSE06 takes HSE06's."]}]}, {"charge": "−1", "start": {"hydrogen_is": "H on metal", "hydrogen": [{"nearest_O_Å": 2.345, "its_metals": "Ga at 1.59 Å (3 O), In at 2.26 Å (6 O)", "Bader_charge_e": -0.45}]}, "search": "22 relaxations at neighbouring places, 14 NEBs and 24 saddles", "ionising": "It can give electrons to the conduction band, as it becomes a hydroxyl. In r²SCAN the lowest such way found has its top 1.17 eV over the start. That is only an upper bound, and has no rate, since the band lies well over its true edge at this k-point.", "hops": [{"hop": "H moves among the metals", "saddles_on_the_way": 2, "H_moves_Å": [2.29], "film's_change": {"furthest_move": "Ga by 1.15 Å", "move_over_0.5_Å": "2 Ga", "bonds_broken": "1 Ga–O", "bonds_made": "1 Ga–O"}, "saddle": {"its_unstable_mode_moves_most": "Ga", "hydrogen": [{"nearest_O_Å": 2.522, "its_metals": "Ga at 2.06 Å (4 O), In at 2.12 Å (5 O)", "Bader_charge_e": -0.49}], "atoms_within_3.5_Å_of_the_moving_H_xyz": "H 0.00 0.00 0.00; Ga -2.02 -0.39 -0.05; In 1.91 -0.88 0.28; O 0.75 -1.40 1.96; O -1.47 -1.52 -1.38; Zn -0.17 -0.78 -2.52; O -0.10 1.22 -2.51; O -2.12 -0.65 1.78; O 1.59 -1.45 -1.88; O 2.74 0.87 -0.56; O -2.70 1.29 -0.37; Ga -0.91 -2.00 2.09; In 1.57 2.17 -1.66; O -1.11 2.29 2.05; Zn -2.00 1.63 -2.14; Zn -1.36 0.73 3.11", "imaginary_wavenumber_cm⁻¹": 203}, "end": {"hydrogen_is": "H on metal", "hydrogen": [{"nearest_O_Å": 2.611, "its_metals": "Ga at 1.58 Å (3 O)", "Bader_charge_e": -0.43}]}, "end_over_the_start_eV": {"r²SCAN": 0.51, "HSE06": 0.6, "DD-PBE0": 0.62, "HISS": 0.76, "HSE06, relaxed": 0.6}, "barrier_eV": {"r²SCAN": 0.94, "HSE06": 1.01, "DD-PBE0": 1.03, "HISS": 1.18, "HSE06, relaxed": 1.0}, "barrier's_range_across_methods": {"eV": 0.24, "percent_of_their_mean": 23}, "zero-point_change_eV": -0.11, "other_saddles_that_slow_it": [{"over_r²SCAN's_highest_eV": {"r²SCAN": -0.03, "HSE06": -0.04, "DD-PBE0": -0.04, "HISS": -0.08}, "imaginary_wavenumber_cm⁻¹": 37, "zero-point_change_eV": -0.07, "prefactor_THz": {"100 °C": 39.0, "250 °C": 24.0, "400 °C": 19.0}}], "rates": {"100 °C": {"prefactor_THz": 320.0, "log10_of_the_rate_per_second": {"r²SCAN": 1.1, "HSE06": 0.3, "DD-PBE0": 0.1, "HISS": -1.7, "HSE06, relaxed": 0.4}, "range_in_decades": 2.9, "H's_rate_over_D's": 1.7}, "250 °C": {"prefactor_THz": 170.0, "log10_of_the_rate_per_second": {"r²SCAN": 4.5, "HSE06": 3.9, "DD-PBE0": 3.7, "HISS": 2.5, "HSE06, relaxed": 3.9}, "range_in_decades": 2.0, "H's_rate_over_D's": 1.4}, "400 °C": {"prefactor_THz": 130.0, "log10_of_the_rate_per_second": {"r²SCAN": 6.4, "HSE06": 5.9, "DD-PBE0": 5.7, "HISS": 4.8, "HSE06, relaxed": 5.9}, "range_in_decades": 1.5, "H's_rate_over_D's": 1.3}}, "notes": ["Its rates, and H's over D's (in r²SCAN), count the other saddle given too, while the barrier and the prefactor beside them are those of r²SCAN's highest alone. A height over it is from single points at both saddles, as the search left them, with spin tested only at a narrow gap. Relaxed HSE06 takes HSE06's."]}, {"hop": "from H on metal to a hydroxyl", "saddles_on_the_way": 2, "H_moves_Å": [1.75], "film's_change": {"furthest_move": "Ga by 1.64 Å", "move_over_0.5_Å": "1 Ga and 4 O", "bonds_broken": "2 In–O, 1 Ga–O and 1 Zn–O", "bonds_made": "2 In–O and 2 Ga–O"}, "saddle": {"its_unstable_mode_moves_most": "H", "hydrogen": [{"nearest_O_Å": 1.404, "next_O_Å": 2.46, "between_those_O_Å": 2.73, "nearest_O's_metals": "Ga at 1.91 Å (5 O), In at 2.07 Å (5 O), In at 2.36 Å (6 O)", "its_metals": "Ga at 1.69 Å (3 O), In at 2.38 Å (4 O)", "Bader_charge_e": -0.01}], "atoms_within_3.5_Å_of_the_moving_H_xyz": "H 0.00 0.00 0.00; O -0.80 0.01 1.16; Ga 0.76 1.12 -1.00; In 1.73 -1.53 -0.57; O 1.72 -1.02 1.45; O -0.23 -2.40 -0.66; O -0.72 2.29 -0.69; In -1.81 -1.74 0.69; In 1.09 0.78 2.32; O 1.79 2.04 0.48; Ga -2.02 0.97 2.26; O 2.01 0.96 -2.38; In -1.15 -1.72 -2.52; O -0.65 0.20 -3.28; O -0.52 2.16 2.52; O -2.82 -1.70 -1.18", "imaginary_wavenumber_cm⁻¹": 1176}, "end": {"hydrogen_is": "a hydroxyl", "hydrogen": [{"nearest_O_Å": 0.993, "next_O_Å": 1.57, "between_those_O_Å": 2.55, "nearest_O's_metals": "Ga at 1.88 Å (5 O), In at 2.17 Å (6 O)", "Bader_charge_e": 0.63}], "trapped_electrons": {"of_the_highest_filled_level": "Ga with 3 O has 20% (and gains 0.66 e), In with 4 O has 14% (and gains 0.45 e)", "closest_of_those_metals": "Ga–In at 2.58 Å, against 3.12 in the perfect film"}}, "end_over_the_start_eV": {"r²SCAN": 0.13, "HSE06": 0.19, "DD-PBE0": 0.25, "HISS": 0.6, "HSE06, relaxed": 0.2}, "barrier_eV": {"r²SCAN": 1.46, "HSE06": 1.69, "DD-PBE0": 1.75, "HISS": 2.2, "HSE06, relaxed": 1.7}, "barrier's_range_across_methods": {"eV": 0.74, "percent_of_their_mean": 42}, "zero-point_change_eV": -0.16, "rates": {"100 °C": {"prefactor_THz": 1600.0, "log10_of_the_rate_per_second": {"r²SCAN": -4.5, "HSE06": -7.6, "DD-PBE0": -8.5, "HISS": -14.5, "HSE06, relaxed": -7.7}, "range_in_decades": 10.0, "H's_rate_over_D's": 3.4}, "250 °C": {"prefactor_THz": 400.0, "log10_of_the_rate_per_second": {"r²SCAN": 0.5, "HSE06": -1.6, "DD-PBE0": -2.3, "HISS": -6.6, "HSE06, relaxed": -1.8}, "range_in_decades": 7.1, "H's_rate_over_D's": 2.1}, "400 °C": {"prefactor_THz": 230.0, "log10_of_the_rate_per_second": {"r²SCAN": 3.4, "HSE06": 1.7, "DD-PBE0": 1.2, "HISS": -2.1, "HSE06, relaxed": 1.6}, "range_in_decades": 5.5, "H's_rate_over_D's": 1.8}}, "notes": ["At the end, in r²SCAN, the highest filled level lies over the conduction edge or within 0.3 eV of it, so in a larger cell the band may take its electrons."]}]}], "note_on_the_runs": "A run of rough relaxations has up to four, with the time of all and the steps of the longest.", "run_times": ["rough r²SCAN relaxations of a search, in our DFT code, 11 runs (175 atoms): 105 to 472 s each on 8 vCPUs (AMD EPYC).", "rough r²SCAN bands, with their saddles and descents, in our DFT code, 53 runs (175 atoms): 144 to 2,309 s each on 8 vCPUs (AMD EPYC, Intel Xeon).", "r²SCAN saddle search and single point, in our DFT code, 6 runs (175 atoms): 240 to 921 s each on 8 vCPUs (AMD EPYC, Intel Xeon).", "single points in HSE06, DD-PBE0, HISS, with the search for lower states, in our DFT code, 5 runs (175 atoms): 41 to 44 s each on one H100.", "HSE06 saddle search and single point, in our DFT code, 2 runs (175 atoms): 32 to 64 s each on one H100.", "r²SCAN relaxation and single point, in our DFT code, 5 runs (175 atoms): 188 to 738 s each on 8 vCPUs (AMD EPYC, Intel Xeon).", "single points in HSE06, DD-PBE0, HISS, with the search for lower states, in our DFT code, 5 runs (175 atoms): 693 to 768 s each on 16 vCPUs (AMD EPYC).", "HSE06 relaxation and single point, in our DFT code, 5 runs (175 atoms): 24 to 27 s each on one H100.", "the whole cell's rough r²SCAN force constants, by finite differences, in our DFT code, 7 runs (175 atoms): 15,420 to 28,760 s each on 4 vCPUs (AMD EPYC, Intel Xeon).", "HSE06 saddle search and single point, in our DFT code, 3 runs (175 atoms): 765 to 972 s each on 16 vCPUs (AMD EPYC).", "the whole cell's rough r²SCAN force constants, by finite differences, in our DFT code, 2 runs (175 atoms): 192 to 222 s each on one H100.", "single points in r²SCAN, HSE06, DD-PBE0, HISS, with the search for lower states, in our DFT code, 4 runs (175 atoms): 42 to 66 s each on one H100."]}